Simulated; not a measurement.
{"formula": "NaGaO2", "space_group": "Pna2_1", "property": "point defect", "of": {"defect": "interstitial Ga"}, "method": {"name": "HSE06 supercell at one k-point, with the atoms held where r²SCAN left them after a search in PBEsol, and corrected for its size", "program": "VASP 6.6.1, with our DFT code for the band gap and the permittivities, and pydefect 0.10.1 for the correction"}, "notes": ["Charges from +3 to +1 were calculated, in a supercell of 64 atoms whose images lie 10.5 Å apart. There, at one mean-value k-point, away from Γ, VASP relaxed 21 defect structures with PBEsol, and then, with r²SCAN, the best at each charge that the defect held. A relaxation stops, often at its first step in the second functional, once it is predicted to gain under 4 meV more in the first or 8 meV in the second, and that gain is counted. One that runs out of steps may have up to 50 meV left. The size correction (after Kumagai and Oba) uses a static permittivity of 5.3 to 6.8 by axis.", "Only its likeliest places were calculated, so a lower one may have been missed. Only the nearest neighbours are listed, so longer bonds may be left out.", "The remaining notes are on the crystal's structure and ground state.", "The gap in r²SCAN is typically 20 to 30% too narrow, by our tests."], "caution": "Some of these results are doubtful; see the notes after them.", "values": {"host_band_gap_eV": 4.66, "stable_charges": null, "transition_levels": [{"charges": "+3/+1", "above_valence_band_eV": 2.76, "below_conduction_band_eV": 1.89}, {"charges": "+1/0", "above_valence_band_eV": null, "below_conduction_band_eV": null}]}, "structure": {"cell": {"a": 5.516, "b": 7.189, "c": 5.284}, "sites": [["Na", "4a", 0.0673, 0.1225, 0], ["Ga", "4a", 0.0639, 0.6262, 0.0159], ["O", "4a", 0.0398, 0.5888, 0.3617], ["O", "4a", 0.1124, 0.1632, 0.4353]], "relaxed_in": "r²SCAN", "starting_structure": "a measured one from the Crystallography Open Database"}, "ground_state": {"method": "r²SCAN", "program": "our DFT code", "energy_above_hull_meV_per_atom": 0, "magnetic_order": "none"}, "notes_on_the_results": {"notes": ["VASP then ran HSE06 on four of the defect's structures and on the perfect cell, with the atoms held. Those are the states that were stable in r²SCAN or might become so, and the hybrid hasn't tested any other charge. The valence-band top is the perfect cell's highest level, moved by r²SCAN's step from its k-point to the true top, and the gap of 4.7 eV is HSE06's by our DFT code.", "The study in r²SCAN has these doubts. No charge more negative than +1 was calculated. The defect may rearrange again to take more carriers, so which of those are stable isn't known. The hybrid ran only on its structures, so a level beside a charge of 0 isn't settled here either.", "As the Fermi level rises through the gap, the defect's charge seems to go from +3 to +1, then 0. (+3/+1) lies 2.76 eV above the valence-band top and 1.89 eV below the conduction-band bottom. It takes more than one electron at once (negative U), and there the charge +2 lies 0.27 eV higher. (+1/0) is shallow: no supercell had that charge, and a hydrogen-like model with a calculated band mass of 0.37 free-electron masses binds it by roughly 0.13 eV. No negative state was found to be stable in the gap.", "At a charge of +3, it has 4 O at 1.91 to 1.96 Å, and one Na atom has moved 3.0 Å away from it. At a charge of +1, it has 3 O at 2.15 to 2.32 Å, and one Na atom has moved 2.8 Å away from it.", "Where this defect's charge is +2, an atom has left its site, or a carrier lies some way off, so the defect has no clear centre. The size correction's point charge is then put at whichever of several places, among the defect's parts, makes the correction largest. One point charge describes so extended a defect only roughly, so that energy and its levels are less sure.", "No run was made at a charge of 0, so a deeper state there isn't ruled out. No run was made at a negative charge, since the search stops where PBEsol shows no level of the defect's own for more electrons, so such a state isn't ruled out. No search was made for a distortion that traps its electron on the host's atoms, and one so light is taken to stay free. At charges of +3 and +1, eight of the structures began with this Ga exchanged with a nearby Na. Low-lying results were relaxed at neighbouring charges too. The promising ones were relaxed with r²SCAN too, and were to count only where they lay over 0.05 eV below the best other structure. In VASP's runs with r²SCAN, those led to a lower structure than the rest of the search did, by 1.29 eV at +3, 0.74 eV at +2 and 0.14 eV at +1. At +1 the hybrid was run both on the best of those structures and on the best other one, and took the lower by its own energies. At +3, +2 and +1 this Ga has taken the place of one Na, and lies 0.09 to 0.17 Å from that site. So the defect is there really Ga on Na's site, with an interstitial Na 3.01 Å away. At +3 that Na has 6 O at 2.23 to 2.46 Å, 2 Na at 2.30 to 2.44 Å and 1 Ga at 2.59 Å. No barrier between the forms was calculated, so a higher one may persist, with other levels. With a shallow or a trapped carrier, the defect keeps the form that it has at the charge which binds that carrier. Once this Ga has the site of one Na, and that atom lies about 3.5 Å away or more, the two are taken as separate defects, and aren't counted here. Those may together cost less.", "HSE06 often makes so wide a gap too narrow, by a few tenths of an eV or, in the widest, by over 2 eV, so levels may lie further from one edge or both than is given, and one just inside the true gap may be missed."], "on_the_method": {"known_error": "This sort of defect wasn't checked systematically, but donors' levels deeper than 0.1 eV were 0.3 eV from measured ones on average, and anion vacancies' 0.5 eV."}}, "run_times": {"this_property": ["Our DFT code, r²SCAN single point (16 atoms, 48 k-points): 7 s on 4 vCPUs (AMD EPYC).", "Our DFT code, HSE06 single point with band energies (16 atoms, 36 k-points, bands at 1 k-point): 28 s on 16 vCPUs (Intel Xeon).", "Our DFT code, r²SCAN single point with band energies (16 atoms, 96 k-points, bands at 4 k-points): 17 s on 4 vCPUs (Intel Xeon 6975P-C).", "Our DFT code, r²SCAN DFPT Γ-point phonons, permittivity and Born charges with their ground state (16 atoms, 48 k-points, further k-points of its own for the field's response): 1.7 min on 4 vCPUs (Intel Xeon 6975P-C).", "pydefect, finite-size charge corrections, 31 runs: 1 to 4 s each on 4 vCPUs, summing to 73 s.", "Its runs, timed or not, include those on the perfect crystal, and the semilocal search for the defect's structures."]}}